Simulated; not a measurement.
{"formula": "NaLaNb4O12", "space_group": "I4/mmm", "property": "orbital make-up of the electronic states", "method": {"name": "r²SCAN, with Löwdin's projections of the states", "program": "our DFT code", "known_error": "In our tests on 61 crystals, our DFT code and VASP agreed within 0.05 eV on a centre and 1 point on a share nine times in ten, but another choice of orbitals often changes a share by 10 to 60% of itself, and typically moves a centre by 0.1 eV, or by 0.3 for an early metal's d and 0.7 for a metal's p."}, "notes": ["Our DFT code projects the states on free atoms' orbitals, made orthogonal by Löwdin's method, and our own script averages over energy, so counts and shares are approximate.", "A shell's centre is the mean energy of the middle 80% of its filled states, over all its element's atoms, and its marks are the means around their 10% and 90% points. Its count includes its share of the bonds, so a formally empty shell has one too.", "What a shell has below the lowest energy that is counted, as in the 2s bands of N, O and F, is left out, so its count can be short.", "Energies are from the valence-band top, and states are counted down to −12 eV. A shell may have gaps between its marks, so its centre is a mean and needn't be a level. Weight in a distant band can pull a mark far out, and the centre too.", "The shares of the highest filled and the lowest empty state are means over any states that are degenerate with them. Those within 0.3 eV can differ, since a flatter band nearby can outweigh that state.", "The rest of the states lies in shells that aren't named, such as most elements' outer s, or in no orbital, as between the atoms. Most metals' empty p shells aren't projected on, so their neighbours' counts and shares take in part of that weight.", "The d shell of La is wide enough to take in part of the neighbours' states, so its weight in the filled states can be too high.", "The f shell of La is empty in the free atom, so its count is mixed in from other states, and its weight in the filled states depends much on the projection.", "The remaining notes are on the crystal's structure and ground state.", "The gap in r²SCAN is typically 20 to 30% too narrow, by our tests."], "structure": {"cell": {"a": 5.545, "c": 15.885}, "sites": [["Na", "2a", 0, 0, 0], ["La", "2b", 0, 0, 0.5], ["Nb", "8g", 0, 0.5, 0.1296], ["O", "4c", 0, 0.5, 0], ["O", "4d", 0, 0.5, 0.25], ["O", "16m", 0.2444, 0.2444, 0.3849]], "relaxed_in": "r²SCAN", "starting_structure": "a calculated one from the Materials Project"}, "values": {"filled_shells": {"La 5d": {"electrons_per_atom": 1.0, "centre_eV": -3.07, "lower_mark_eV": -4.9, "upper_mark_eV": -1.3}, "La 4f": {"electrons_per_atom": 0.2, "centre_eV": -1.91, "lower_mark_eV": -3.9, "upper_mark_eV": -0.7}, "Nb 4d": {"electrons_per_atom": 2.4, "centre_eV": -4.06, "lower_mark_eV": -5.5, "upper_mark_eV": -2.4}, "O 2p": {"electrons_per_atom": 4.9, "centre_eV": -2.53, "lower_mark_eV": -4.9, "upper_mark_eV": -0.7}}, "shares_within_0.3_eV_of_the_valence_band_top_percent": {"O 2p": 98, "Nb 4d": 1, "the rest": 1}, "shares_within_0.3_eV_of_the_conduction_band_bottom_percent": {"Nb 4d": 93, "O 2p": 4, "La 5d": 1, "La 4f": 1, "the rest": 1}, "shares_of_the_highest_filled_state_percent": {"O 2p": 99, "the rest": 1}, "shares_of_the_lowest_empty_state_percent": {"Nb 4d": 97, "La 5d": 2, "the rest": 1}}, "ground_state": {"method": "r²SCAN", "program": "our DFT code", "energy_above_hull_meV_per_atom": 35, "magnetic_order": "none"}, "run_times": {"this_property": ["Our DFT code, r²SCAN single point with density of states (18 atoms, 5×5×5 k-mesh, 11×11×11 k-mesh for the density of states): 29 s on 16 vCPUs (Intel Xeon)."]}}